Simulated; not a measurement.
{"formula": "ZnPt(CN)4", "space_group": "P4_2/mcm", "property": "surface energy and band edges", "of": {"face": "(1 0 2)", "termination": "CN, with CN at 1.50 Å and ZnPt at 1.61 Å beneath it as cut"}, "method": {"name": "r²SCAN on a slab, with HSE06 for the band edges that are marked so", "program": "dft", "known_error": "In our tests on ten faces, ionisation energies were on average 0.4 eV off in HSE06 and 0.8 in r²SCAN, and up to 1.1 and 1.7 too low (MgO), and seven faces' affinities 0.3 and 0.4 eV off on average, and up to 0.9 and 1.2; the surface energy is untested."}, "notes": ["The band edges are the crystal's own, and leave out the face's states in the gap.", "The cut breaks 4.3 C–N (1.16 Å) bonds per nm², for the two new faces together.", "The slab is bare and stoichiometric. A learned potential (PET-OMat) chose its cut and starting positions, from which r²SCAN relaxed it, with its middle held. A reconstruction may have been missed.", "The remaining notes are on the crystal's structure and ground state.", "The gap in r²SCAN is typically 20 to 30% too narrow, by our tests.", "With spin–orbit coupling a gap in r²SCAN is usually too narrow, so it needn't be nearer the real one than the gap without."], "caution": "Some of these results are doubtful; see the notes after them.", "structure": {"cell": {"a": 5.357, "c": 13.429}, "sites": [["Zn", "2b", 0, 0, 0.25], ["Pt", "2c", 0.5, 0.5, 0], ["C", "8o", 0.3154, 0.3154, 0.1033], ["N", "8o", 0.2055, 0.2055, 0.1631]], "relaxed_in": "r²SCAN", "starting_structure": "a measured one from the Crystallography Open Database", "slab": {"atoms": 100, "thickness_A": 20.9, "surface_cell": {"a": 5.36, "b": 17.18, "gamma": 90.0}}}, "values": {"surface_energy_J_per_m2": 0.36, "ionisation_energy_eV": 7.57, "electron_affinity_eV": 3.11, "ionisation_energy_hse06_eV": 8.21, "electron_affinity_hse06_eV": 2.69, "gap_at_face_eV": 4.29, "empty_surface_states_below_conduction_bottom_eV": 0.17, "tensile_surface_stress_averaged_over_directions_N_per_m": 0.5, "outer_atoms_move_out_from_slab_middle_A": {"N": -0.85, "C": -1.18}}, "ground_state": {"method": "r²SCAN", "program": "dft", "energy_above_hull_meV_per_atom": 225, "magnetic_order": "none"}, "notes_on_the_results": {"notes": ["Relaxing forms new C–N bonds of 1.16 Å in place of severed ones.", "It moves N atoms by up to 2.3 Å, so the values are of a face that has rearranged, and may no longer end as it was cut.", "The values leave out spin–orbit coupling, which takes the crystal's gap from 4.46 to 4.14 eV, and can move both band edges.", "Another cut of this face gives 0.36 J/m²."]}, "run_times": {"this_property": ["The learned potential PET-OMat, first guess at the structure, which DFT may not use (20 atoms): 16 s on 4 vCPUs (Intel Xeon).", "The learned potential PET-OMat, screening and relaxations of candidate slabs, 4 runs: from 3.2 min (at most 128 atoms, 1 face) to 15 min (at most 128 atoms, 12 faces) on 16 vCPUs (AMD EPYC), summing to 29 min.", "r²SCAN relaxation in a fixed cell, 8 runs (cell with vacuum): from 19 s (60 atoms, 3 k-points, 5 steps) to 8.0 min (200 atoms, 4 k-points, 11 steps) on 16 vCPUs (Intel Xeon), summing to 19 min.", "r²SCAN single point, 18 runs: from 10 s (60 atoms, 3 k-points, cell with vacuum) to 6.8 min (100 atoms, 32 k-points, cell with vacuum) on 16 vCPUs, summing to 28 min.", "r²SCAN single point, 3 runs: from 19 s (20 atoms, 48 k-points) to 28 s (40 atoms, 20 k-points) on 4 vCPUs (Intel Xeon), summing to 70 s.", "r²SCAN single point with band energies, 4 runs (cell with vacuum): from 2.0 min (100 atoms, 8 k-points, bands at 18 k-points) to 6.3 min (200 atoms, 4 k-points, bands at 14 k-points) on 16 vCPUs (Intel Xeon), summing to 13 min.", "r²SCAN single point with band energies (20 atoms, 16 k-points, bands at 1 k-point): 7 s on 4 vCPUs (Intel Xeon).", "HSE06 single point with band energies (20 atoms, 16 k-points, bands at 2 k-points): 12 s on 16 vCPUs (AMD EPYC).", "HSE06 single point, 4 runs (cell with vacuum): from 98 s (60 atoms, 3 k-points) to 18 min (120 atoms, 4 k-points) on 16 vCPUs (Intel Xeon), summing to 25 min.", "Together these used 30 vCPU-hours.", "These runs were for 6 cuts of its faces together."]}}